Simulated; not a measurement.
{"formula": "Cd4Te3Se", "space_group": "R3m", "property": "point defect", "of": {"defect": "N on Se's site"}, "method": {"name": "r²SCAN+rVV10 supercell at one k-point, searched from several starting structures in PBEsol, corrected for its size, and set against HSE06's band edges", "program": "VASP 6.6.1, with our DFT code for the band edges and the permittivity, and pydefect 0.10.1 for the correction", "known_error": "Twenty-four acceptors' levels were 0.26 eV from measured ones on average, and mostly too deep; formation energies were 0.5 eV off for Schottky and Frenkel pairs, nearly all in halides, and a like calculation of neutral oxygen vacancies was 0.8 eV off."}, "notes": ["Charges from +1 to −1 were calculated, in a supercell of 56 atoms whose images lie 12.0 Å apart. There, at one mean-value k-point, away from Γ, VASP relaxed eight defect structures with PBEsol, and then, with r²SCAN+rVV10, the best at each charge that the defect held. A relaxation stops, often at its first step in the second functional, once it is predicted to gain under 4 meV more in the first or 8 meV in the second, and that gain is counted. One that runs out of steps may have up to 50 meV left. The size correction (after Kumagai and Oba) uses a static permittivity of 10.5 to 10.6 by axis.", "N₂ is taken as no richer than at 1000 K and 1 bar, and all else is at 0 K.", "Only the nearest neighbours are listed, so longer bonds may be left out.", "The remaining notes are on the crystal's structure and ground state.", "Without spin–orbit coupling, a narrow gap in r²SCAN+rVV10 of a compound of Sb, Te, Hg or Tl can be too wide as well as too narrow.", "With spin–orbit coupling a gap in r²SCAN+rVV10 is usually too narrow, so it needn't be nearer the real one than the gap without."], "values": {"host_band_gap_eV": 1.19, "stable_charges": [0, -1], "transition_levels": [{"charges": "0/-1", "above_valence_band_eV": 0.07, "below_conduction_band_eV": 1.12, "kind": "shallow acceptor"}], "formation_energy_with_fermi_level_at_valence_band_top_eV": {"+1": 4.05, "0": 3.57, "-1": 3.63}, "formation_energy_with_fermi_level_in_mid_gap_eV": 3.04, "growth_for_these_energies": {"favours_the_defect": "most", "chemical_potentials_from_elements_at_0_K_eV": {"N": -1.03, "Se": -1.45}, "in_equilibrium_with": ["the phases into which the crystal would decompose, in its place", "elemental Cd", "N₂ gas at 1000 K and 1 bar", "solid CdTe from the Materials Project"]}}, "structure": {"cell": {"a": 4.536, "c": 44.43}, "sites": [["Cd", "3a", 0, 0, 0], ["Cd", "3a", 0, 0, 0.2473], ["Cd", "3a", 0, 0, 0.4948], ["Cd", "3a", 0, 0, 0.7424], ["Te", "3a", 0, 0, 0.184], ["Te", "3a", 0, 0, 0.4315], ["Te", "3a", 0, 0, 0.9364], ["Se", "3a", 0, 0, 0.6829]], "relaxed_in": "r²SCAN+rVV10", "starting_structure": "a calculated one from the Alexandria database"}, "ground_state": {"method": "r²SCAN+rVV10", "program": "our DFT code", "energy_above_hull_meV_per_atom": 14, "magnetic_order": "none"}, "notes_on_the_results": {"notes": ["Aligned by the mean electrostatic potential, HSE06's valence-band top lies 0.22 eV below r²SCAN+rVV10's, and its conduction-band bottom 0.21 eV above r²SCAN+rVV10's, whose gap is 0.76 eV with the supercell's settings. These values leave out spin–orbit coupling, which narrows the ground state's gap by 0.26 eV. Unless it is said below, a deep level stays put while those edges move, so its depth changes by that edge's shift.", "The level (0/−1) is shallow: no deeper state of its hole was found by a search that began in PBEsol, and a hydrogen-like model with a calculated band mass of 0.55 free-electron masses binds it by roughly 0.068 eV. No positive state was found to be stable in the gap (though the crossing (+1/−1) lies only 0.21 eV inside the valence band).", "At a charge of −1, it has 4 Cd at 2.20 Å, where Se had 4 Cd at 2.64 to 2.72 Å.", "At a charge of +1 it or the atoms near it can rearrange, but the best such structure that was found misses being stable by 0.49 eV where it comes nearest: it has 1 Se at 1.98 Å and 3 Cd at 2.24 Å, where Se had 4 Cd at 2.64 to 2.72 Å (of which 1 Cd is now 5.00 Å away), and lies 1.4 Å off the site, and one Se atom has moved 1.3 Å towards the defect's site.", "These energies put the crystal 14 meV per atom above its competing phases of other formulas, which is within the functional's error, so it is taken as level with them, which narrows the chemical potentials' range or fixes them.", "The remaining notes are on the crystal's structure and ground state.", "Another structure of this formula, one from the Materials Project in space group Pmm2, lies 6 meV per atom below the crystal."]}, "run_times": {"this_property": ["Our DFT code, r²SCAN single point, 2 runs (8 atoms): 11 s (49 k-points) and 16 s (128 k-points) on 4 vCPUs (AMD EPYC).", "Our DFT code, r²SCAN single point with band energies, 3 runs (8 atoms, 100 k-points): from 12 s (bands at 3 k-points) to 24 s (bands at 59 k-points) on 4 vCPUs, summing to 59 s.", "Our DFT code, HSE06 single point (8 atoms, 100 k-points): 95 s on 16 vCPUs (AMD EPYC).", "Our DFT code, r²SCAN DFPT Γ-point phonons, permittivity and Born charges with their ground state (8 atoms, 100 k-points, 675-point k-mesh for the density and further k-points of its own for the field's response): 1.9 min on 16 vCPUs (AMD EPYC).", "pydefect, finite-size charge corrections, 9 runs: 2 to 3 s each on 4 vCPUs (AMD EPYC), summing to 23 s.", "Its runs, timed or not, include those on the perfect crystal, and any on an element, but not those behind its hull of competing phases."]}}